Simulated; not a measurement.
{"formula": "La2Pt3Zn6", "space_group": "P-62m", "property": "orbital make-up of the electronic states", "method": {"name": "r²SCAN, with Löwdin's projections of the states", "program": "our DFT code", "known_error": "In our tests on 61 crystals, our DFT code and VASP agreed within 0.05 eV on a centre and 1 point on a share nine times in ten, but another choice of orbitals often changes a share by 10 to 60% of itself, and typically moves a centre by 0.1 eV, or by 0.3 for an early metal's d and 0.7 for a metal's p."}, "notes": ["Our DFT code projects the states on free atoms' orbitals, made orthogonal by Löwdin's method, and our own script averages over energy, so counts and shares are approximate.", "A shell's centre is the mean energy of the middle 80% of its filled states, over all its element's atoms, and its marks are the means around their 10% and 90% points. Its count includes its share of the bonds, so a formally empty shell has one too.", "In our tests against measurement (in arXiv:1505.05245 and arXiv:2007.11150), r²SCAN put the d states of Zn and Cd 1.6 to 3.2 eV too high.", "Energies are from the Fermi level, and states are counted down to −12 eV, or −17 for La 5d and Zn 3d. A shell may have gaps between its marks, so its centre is a mean and needn't be a level. Weight in a distant band can pull a mark far out, and the centre too.", "Densities of states are of both spins, and are converged to about 5%, except beside narrow peaks and in dips. Those at the Fermi level are averaged over about 0.1 eV, so beside a steep edge they take in its tail.", "The d shell of La is wide enough to take in part of the neighbours' states, so its weight in the filled states and at the Fermi level can be too high.", "The f shell of La is empty in the free atom, so its count is mixed in from other states, and its weight in the filled states and at the Fermi level depends much on the projection.", "These states are calculated without spin–orbit coupling, which would split Pt 5d."], "caution": "Some of these results are doubtful; see the notes after them.", "values": {"filled_shells": {"La 5d": {"electrons_per_atom": 2.3, "centre_eV": -2.95, "lower_mark_eV": -5.9, "upper_mark_eV": -0.4}, "La 4f": {"electrons_per_atom": 0.2, "centre_eV": -2.16, "lower_mark_eV": -4.5, "upper_mark_eV": -0.2}, "Pt 5d": {"electrons_per_atom": 9.2, "centre_eV": -3.43, "lower_mark_eV": -5.0, "upper_mark_eV": -2.3}, "Zn 3d": {"electrons_per_atom": 10.0, "centre_eV": -7.5, "lower_mark_eV": -8.0, "upper_mark_eV": -7.0}}, "states_at_the_fermi_level_per_eV_per_atom": 0.43, "mean_states_per_eV_per_atom_in_ranges_from_the_fermi_level": {"−1.5 to 0 eV": 0.36, "−0.3 to 0 eV": 0.4, "0 to 0.3 eV": 0.44, "0 to 1.5 eV": 0.55}, "shares_at_the_fermi_level_percent": {"La 5d": 29, "Pt 5d": 10, "La 4f": 5, "Zn 3d": 1, "the rest": 56}, "states_at_the_fermi_level_per_eV_per_atom_of_its_element": {"La 5d": 0.67, "La 4f": 0.11, "Pt 5d": 0.16, "Zn 3d": 0.007}}, "structure": {"cell": {"a": 7.766, "c": 4.02}, "sites": [["La", "2c", "1/3", "2/3", 0], ["Pt", "3g", 0.3915, 0, 0.5], ["Zn", "3f", 0.187, 0, 0], ["Zn", "3g", 0.7244, 0, 0.5]], "relaxed_in": "r²SCAN", "starting_structure": "a calculated one from the Alexandria database"}, "ground_state": {"method": "r²SCAN", "program": "our DFT code", "energy_above_hull_meV_per_atom": 55, "magnetic_order": "none"}, "notes_on_the_results": {"notes": ["Within 1.5 eV of the Fermi level the density of states, per eV and atom and averaged over about 0.1 eV, is highest (0.78) at +0.75 eV. Within 1.5 eV of the Fermi level it is lowest (0.22) at −1.20 eV.", "The rest of the states lies in shells that aren't named, such as most elements' outer s, or in no orbital, as between the atoms. At the Fermi level it is so large that the named shells are a poor description. Most metals' empty p shells aren't projected on, so their neighbours' counts and shares take in part of that weight."]}, "run_times": {"this_property": ["Our DFT code, r²SCAN single point with density of states (11 atoms, 324 k-points, 1,600-point k-mesh for the density of states): 37 s on 16 vCPUs (AMD EPYC)."]}}